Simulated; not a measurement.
{"formula": "Y3ZrCu4", "space_group": "P4/mmm", "property": "relaxed structure and formation energy", "method": {"name": "r²SCAN", "program": "dft", "known_error": "On alloys and other crystals with few anions or none in our tests, it missed measured formation enthalpies by 0.05 eV per atom and volumes by 1.5% on average. Its competing phases and elements may have used any of our builds. Put on one zero, their energies agreed within 0.13 meV per atom in nine of ten, but about one magnetic run in fifty ended in another state."}, "notes": ["A learned potential took the relaxation's first steps, and DFT finished it. No distortion of lower symmetry was looked for, except any that an order of spins or orbitals brings, so the crystal may be unstable against one.", "The hull is built from a list of measured and predicted phases of these elements, in the same method. Most of those were relaxed by a learned potential and then loosely by DFT, which in a few left the potential's cell as it was.", "In our tests the cohesive energies of 22 transition metals missed by 0.4 eV per atom on average, and a compound carries its elements' errors in proportion.", "The states at the Fermi level are averaged over about 0.1 eV.", "A label such as Y1 counts that element's sites, in the structure's order.", "The formation energy is relative to hcp Y (ferromagnetic in r²SCAN, unlike the real metal; the moments lower that metal by about 40 meV per Y atom), ω-Zr (lower in r²SCAN than its usual form) and fcc Cu.", "Our list of phases has no other structure of this formula, so none was compared."], "caution": "Some of these results are doubtful; see the notes after them.", "values": {"formation_energy_eV_per_atom": -0.182, "energy_above_hull_meV_per_atom": 41, "cohesive_energy_eV_per_atom": 4.39, "band_gap_eV": 0.0, "states_at_fermi_level_per_eV_per_atom": 0.54, "unenhanced_sommerfeld_coefficient_mJ_per_K2_per_mol_of_atoms": 1.28, "density_g_per_cm3": 6.4, "volume_Å3_per_atom": 19.86, "magnetic_order": "ferromagnetic", "kind_of_order_is_decided_in_this_method": false, "net_moment_μB_per_formula_unit": 0.34, "dimensions_of_bonding": 3, "is_polar": false, "nearest_neighbours_Å": {"Zr–Cu": 2.79, "Y–Cu": 2.96}, "neighbours": {"Y1": "8 Cu at 2.96 Å and 6 Y (4 at 3.41 and 2 at 3.50 Å)", "Y2": "8 Cu (4 at 2.99 and 4 at 3.09 Å), 1 Zr at 3.34 Å and 5 Y (4 at 3.41 and 1 at 3.50 Å)", "Zr": "8 Cu at 2.79 Å, 2 Y at 3.34 Å and 4 Zr at 3.41 Å", "Cu1": "8 Y (4 at 2.96 and 4 at 2.99 Å) and 5 Cu (4 at 3.41 and 1 at 3.45 Å)", "Cu2": "4 Zr at 2.79 Å, 5 Cu (1 at 2.83 and 4 at 3.41 Å) and 4 Y at 3.09 Å"}, "lowest_mixture_of_other_formulas": [{"formula": "YCu", "space_group": "Pnma", "share_of_atoms": 0.75, "formation_energy_eV_per_atom": -0.242, "structure_is_from": "the Materials Project"}, {"formula": "Zr7Cu10", "space_group": "Cmce", "share_of_atoms": 0.164, "formation_energy_eV_per_atom": -0.183, "structure_is_from": "the Materials Project"}, {"formula": "Zr2Cu", "space_group": "I4/mmm", "share_of_atoms": 0.086, "formation_energy_eV_per_atom": -0.128, "structure_is_from": "the Materials Project"}], "energy_above_that_mixture_meV_per_atom": 41}, "structure": {"cell": {"a": 3.407, "c": 13.689}, "sites": [["Y", "1a", 0, 0, 0], ["Y", "2g", 0, 0, 0.2558], ["Zr", "1b", 0, 0, 0.5], ["Cu", "2h", 0.5, 0.5, 0.1259], ["Cu", "2h", 0.5, 0.5, 0.3967]], "relaxed_in": "r²SCAN", "before_relaxation": {"source": "a calculated one from the Alexandria database", "space_group": "P4/mmm", "cell": {"a": 3.434, "c": 13.712}, "sites": [["Y", "1a", 0, 0, 0], ["Y", "2g", 0, 0, 0.2573], ["Zr", "1b", 0, 0, 0.5], ["Cu", "2h", 0.5, 0.5, 0.1272], ["Cu", "2h", 0.5, 0.5, 0.3956]]}}, "notes_on_the_results": {"notes": ["Another state ties with parallel spins, which are shown by convention.", "The magnetic order is undecided, since the lowest states are too close to rank with confidence. DFT often gives a metal weak moments that the real one lacks, so this one's may not be real."]}, "run_times": {"relaxation_and_ground_state": ["The learned potential PET-MAD, first guess at the structure, which DFT may not use (8 atoms): 12 s on 4 vCPUs (AMD EPYC).", "r²SCAN single point, 10 runs: from 9 s (8 atoms, 200 k-points, light settings) to 35 s (8 atoms, 576 k-points, spin-polarised) on 4 vCPUs (AMD EPYC), summing to 4.0 min.", "r²SCAN single point, 4 runs (spin-polarised): from 24 s (16 atoms, 128 k-points, light settings) to 43 s (32 atoms, 81 k-points, light settings) on 16 vCPUs (AMD EPYC), summing to 1.9 min.", "r²SCAN relaxation (8 atoms, 256 k-points, spin-polarised, 5 steps): 14 s on 16 vCPUs (AMD EPYC).", "r²SCAN single point with band energies (8 atoms, 576 k-points, bands at 162 k-points, spin-polarised): 19 s on 16 vCPUs (AMD EPYC).", "Together these used 57 vCPU-minutes."]}}